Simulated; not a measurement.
{"formula": "YRhAl", "space_group": "Pnma", "property": "optical response and colour of a metal", "method": {"name": "r²SCAN", "program": "dft", "known_error": "In our tests on 21 metals, its reflectance near 633 nm missed the measured one by 4 percentage points in the median, but by 19 to 28 in copper, TiN and AuAl₂, and in an earlier test by 38 in VN."}, "notes": ["The spectrum is that of independent particles, without local fields or spin–orbit coupling. The free electrons' damping isn't calculated, but taken as 0.1 eV. The transitions between bands are smeared by 0.1 eV, and their lifetimes, which would smooth peaks and dips, are left out.", "A reflectance is a flat surface's at normal incidence, and the colour is that of its mirror reflection in daylight. They and ε are means over polarisations. The film is free-standing and has that mean ε, and the sunlight is AM1.5G. The sphere is far smaller than the wavelength, and a value for a range is a mean over photon energy. The dip is the lowest clear local minimum from 390 to 750 nm, and its place is only rough.", "The lowest plasmon is taken as the first energy at which ε₁ rises through zero with an ε₂ under 2, or under 5 if that zero is sharp. The strongest peak of energy loss can lie far higher. Over 8 eV ε₁ often grazes zero, so the plasmon can be many eV wide, and another zero could have counted. Its energy hasn't been tested against measurement."], "caution": "The crystal's structure or ground state is in some doubt; see the notes after the results.", "structure": {"cell": {"a": 6.853, "b": 4.214, "c": 7.92}, "sites": [["Y", "4c", 0.0353, 0.25, 0.1802], ["Rh", "4c", 0.2675, 0.25, 0.8802], ["Al", "4c", 0.1366, 0.25, 0.5602]], "relaxed_in": "r²SCAN", "starting_structure": "a calculated one from the Alexandria database"}, "values": {"unscreened_plasma_energy_of_free_electrons_eV": 3.66, "least_unscreened_plasma_energy_over_polarisations_eV": 2.05, "polarisation_of_plasmon_and_onset": "along b", "lowest_plasmon_eV": 14.66, "interband_onset_eV": null, "reflectance_percent": {"450 nm": 55, "550 nm": 53, "633 nm": 51, "650 nm": 54}, "permittivity_at_633_nm": {"ε1": 0.17, "ε2": 14}, "dip_in_reflectance": {"wavelength_nm": 610, "reflectance_percent": 50}, "interband_ε2": {"0.5 eV": 53, "0.75 eV": 41, "1 eV": 41, "1.25 eV": 32, "1.5 eV": 26, "2 eV": 14, "3 eV": 14, "5 eV": 6.5}, "colour_CIELAB": {"L*": 78, "a*": -2, "b*": -2, "C*": 3}, "sunlight_absorbed_by_an_opaque_piece_percent": 40, "daylight_through_a_10_nm_film_percent": 24, "width_of_hyperbolic_range_eV": 0.0, "absorption_of_a_small_sphere_in_water_um2_per_um3": {"400 to 700 nm": 16, "700 to 1350 nm": 4.8}, "mean_interband_ε2_from_800_to_2500_nm": 38}, "ground_state": {"method": "r²SCAN", "program": "dft", "energy_above_hull_meV_per_atom": 0, "magnetic_order": "none"}, "notes_on_the_results": {"notes": ["The free electrons' plasma energy is 3.66 eV (3.8 along a, 4.7 along b and 2.1 along c). The plasmon is given for light polarised along b, where the crystal conducts best. That polarisation's ε₁ first rises through zero at 3.97 eV, but with an ε₂ of 6.8 that is too damped to count as a plasmon. The lowest zero that is sharp, or has little loss, is the plasmon at 14.66 eV.", "Up to 8 eV, the mean ε₂ of the transitions between bands has a local peak of 20 at 2.4 eV. For light polarised along b, the ε₂ of the transitions between bands is already over 1 at 0.3 eV, the lowest energy that is looked at, so no onset is given. A clear window, in which it stays under 1 just above the plasmon, is looked for only where the plasmon lies under 5 eV.", "At 633 nm, by axis, ε is −4.8 + 12i along a, −3.9 + 15i along b and 9.2 + 16i along c. Depending on the polarisation, it reflects 55% along a, 55% along b and 45% along c, a contrast of 11 points by the unrounded values.", "The absorption of a small sphere of it in water has no strong, clear peak between 0.5 and 5 eV, but rises to 74 μm² per μm³ by 5 eV. The sphere's plasmon needs ε₁ near −3.5 and a small ε₂.", "From 0.3 eV, the lowest energy that is looked at, to 2.48 eV, ε₁ is negative for one polarisation and positive for another, and that is the widest of several such stretches. But to count as hyperbolic it has to be larger in size than ε₂ in both, and no such range is 0.05 eV wide. Within that stretch it comes nearest at 0.52 eV, where ε is −39 + 82i along a, −67 + 56i along b and 26 + 46i along c.", "The remaining notes are on the crystal's structure and ground state.", "Learned potentials relaxed some other structures of this formula and put them higher, and DFT didn't calculate them, so one may still be lower."]}, "run_times": {"this_property": ["r²SCAN single point with independent-particle optics (12 atoms, 280 k-points, 140-point k-mesh for the optics, 171 bands, k·p interpolation between the k-points): 97 s on 4 vCPUs (AMD EPYC)."]}}